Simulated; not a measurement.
{"formula": "Ti2GeC", "space_group": "P6_3/mmc", "property": "relaxed structure and ground state", "method": {"name": "r²SCAN", "program": "VASP 6.6.1", "in_general": "The crystal is relaxed with density functional theory in VASP, a plane-wave PAW code, using r²SCAN, a meta-GGA functional, with spin. DFT starts from a learned potential's guess (PET-MAD or PET-OMat) where that lies near the starting structure, and from the starting structure too where the guess goes far. A few collinear magnetic orders are tried wherever a moment survives, and the relaxation keeps the starting symmetry unless such an order lowers it. All this is at 0 K, for perfectly ordered crystals, without zero-point energy, spin–orbit coupling, a Hubbard U or long-range dispersion forces. VASP gives the energies, forces and stresses, and our own optimiser moves the atoms and the cell, with the stress corrected for the finite cutoff."}, "values": {"volume_Å3_per_atom": 13.3, "density_g_per_cm3": 5.63, "formation_energy_eV_per_atom": -0.891, "cohesive_energy_eV_per_atom": 6.1, "band_gap_eV": 0.0, "magnetic_order": "none"}, "structure": {"cell": {"a": 3.086, "c": 12.895}, "sites": [["Ti", "4f", "1/3", "2/3", 0.5893], ["Ge", "2c", "1/3", "2/3", 0.25], ["C", "2a", 0, 0, 0]], "relaxed_in": "r²SCAN", "starting_structure": "a calculated one from the Materials Project", "before_relaxation": {"space_group": "P6_3/mmc", "cell": {"a": 3.087, "c": 12.916}, "sites": [["Ti", "4f", "1/3", "2/3", 0.5893], ["Ge", "2c", "1/3", "2/3", 0.25], ["C", "2a", 0, 0, 0]]}}, "notes_on_the_results": {"notes": ["Relaxed Ti₂GeC: space group P6_3/mmc, 8 atoms in the primitive cell, 13.30 Å³ per atom, 5.63 g/cm³", "Neighbours: Ti has 3 C at 2.12 Å, 3 Ge at 2.73 Å and 9 Ti (3 at 2.91 and 6 at 3.09 Å). Ge has 6 Ti at 2.73 Å and 6 Ge at 3.09 Å [anticuboctahedron]. C has 6 Ti at 2.12 Å [CTi₆ octahedron, angles 87 to 93°].", "Formation energy: −0.891 eV per atom, from ω-Ti (space group P6/mmm, lower in r²SCAN than its usual form), Ge (space group Fd-3m) and graphite (space group P6_3/mmc).", "Magnetism: no moments. No lower state came from starting with parallel spins.", "Band gap (r²SCAN): none, so it is a metal. The density of states at the Fermi level, averaged over about 0.1 eV, is 0.43 per eV per atom."]}, "run_times": {"this_calculation": ["VASP, r²SCAN single point, 4 runs (8 atoms): from 66 s (300 k-points, light settings) to 5.5 min (300 k-points, spin-polarised, light settings) on 4 vCPUs, summing to 11 min.", "The learned potential PET-OMat, finite-difference Hessian to precondition DFT's relaxation, 2 runs (8 atoms): 9 to 12 s each on 4 vCPUs (AMD EPYC).", "VASP, r²SCAN relaxation (8 atoms, 300 k-points, 3 steps): 10 min on 4 vCPUs (Intel Xeon).", "VASP, r²SCAN relaxation (8 atoms, 507 k-points, 3 steps): 2.6 min on 16 vCPUs (AMD EPYC).", "VASP, r²SCAN single point with band energies (8 atoms, 507 k-points, bands at 114 k-points): 5.5 min on 4 vCPUs (AMD EPYC).", "Together these used 2.5 vCPU-hours."]}}